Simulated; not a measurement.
{"formula": "OsAs2", "space_group": "Pnnm", "property": "relaxed structure and ground state", "method": {"name": "vdW-DF2", "program": "VASP 6.6.1", "in_general": "The crystal is relaxed with density functional theory in VASP, a plane-wave PAW code, using vdW-DF2, a nonlocal van der Waals functional, with spin. DFT starts from a learned potential's guess (PET-MAD or PET-OMat) where that lies near the starting structure, and from the starting structure too where the guess goes far. A few collinear magnetic orders are tried wherever a moment survives, and the relaxation keeps the starting symmetry unless such an order lowers it. All this is at 0 K, for perfectly ordered crystals, without zero-point energy, spin–orbit coupling or a Hubbard U. VASP gives the energies, forces and stresses, and our own optimiser moves the atoms and the cell, with the stress corrected for the finite cutoff."}, "structure": {"cell": {"a": 5.612, "b": 6.445, "c": 3.19}, "sites": [["Os", "2a", 0, 0, 0], ["As", "4g", 0.1736, 0.3666, 0]], "relaxed_in": "vdW-DF2", "starting_structure": "a measured one from the Crystallography Open Database", "before_relaxation": {"space_group": "Pnnm", "cell": {"a": 5.412, "b": 6.19, "c": 3.013}, "sites": [["Os", "2a", 0, 0, 0], ["As", "4g", 0.1701, 0.3671, 0]]}}, "values": {"volume_Å3_per_atom": 19.23, "density_g_per_cm3": 9.79, "formation_energy_eV_per_atom": -0.04, "band_gap_eV": 0.25, "least_direct_gap_eV": 0.56, "magnetic_order": "none"}, "measured": ["Measured at an unlisted temperature: a = 5.412 Å, b = 6.190 Å and c = 3.013 Å (Acta Chemica Scandinavica A 31, 253, 1977; COD 9009917). The relaxed volume is 14.3% larger. In the measured cell, the relaxed fractional coordinates put every atom within 0.02 Å of its measured place."], "notes_on_the_results": {"notes": ["Relaxed OsAs₂: space group Pnnm, 6 atoms in the primitive cell, 19.23 Å³ per atom, 9.79 g/cm³", "Neighbours: Os has 6 As (2 at 2.56 and 4 at 2.58 Å) [OsAs₆ octahedron, angles 76 to 104°]. As has 3 Os (1 at 2.56 and 2 at 2.58 Å) and 1 As at 2.60 Å. The shortest Os–Os distance is 3.19 Å.", "Formation energy: −0.040 eV per atom, from hcp Os (space group P6_3/mmc) and grey As (space group R-3m).", "Magnetism: no moments survive from a start with parallel spins.", "Band gap (vdW-DF2): 0.25 eV, indirect, from a point near k = (0, 0.37, 0.17) to a point near k = (0.5, 0.5, 0.27). The least direct gap is 0.56 eV, at a point near k = (0.5, 0.5, 0.25). Here k is in the reciprocal axes of the conventional cell."]}, "run_times": {"this_calculation": ["The learned potential PET-MAD, first guess at the structure, which DFT may not use (6 atoms): 12 s on 4 vCPUs (AMD EPYC).", "VASP, vdW-DF2 single point, 3 runs (6 atoms): from 26 s (54 k-points, spin-polarised, light settings) to 59 s (192 k-points) on 16 vCPUs, summing to 2.3 min.", "The learned potential PET-OMat, finite-difference Hessian to precondition DFT's relaxation (6 atoms): 10 s on 4 vCPUs (AMD EPYC).", "VASP, vdW-DF2 relaxation (6 atoms, 90 k-points, 4 steps): 2.8 min on 16 vCPUs (AMD EPYC).", "VASP, vdW-DF2 single point with band energies (6 atoms, 168 k-points, bands at 296 k-points): 2.7 min on 16 vCPUs (AMD EPYC).", "Together these used 2.1 vCPU-hours."]}}